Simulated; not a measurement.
{"formula": "Al2GeO5", "space_group": "P-1", "property": "surface energy and band edges", "of": {"face": "(0 0 1)", "termination": "2 O, with Al at 0.51 Å beneath it as cut"}, "method": {"name": "r²SCAN on a slab, with HSE06 for the band edges that are marked so", "program": "dft", "known_error": "In our tests on ten faces, ionisation energies were on average 0.4 eV off in HSE06 and 0.8 in r²SCAN, and up to 1.1 and 1.7 too low (MgO), and seven faces' affinities 0.3 and 0.4 eV off on average, and up to 0.9 and 1.2; the surface energy is untested."}, "notes": ["The band edges are the crystal's own, and leave out the face's states in the gap.", "The cut breaks 14.9 Al–O (1.87 to 1.96 Å) bonds per nm², for the two new faces together.", "The slab is bare and stoichiometric. A learned potential (PET-OMat) chose its cut and starting positions, from which r²SCAN relaxed it, with its middle held. A reconstruction may have been missed.", "The remaining notes are on the crystal's structure and ground state.", "The gap in r²SCAN is typically 20 to 30% too narrow, by our tests."], "values": {"surface_energy_J_per_m2": 1.2, "ionisation_energy_eV": 8.12, "electron_affinity_eV": 3.26, "ionisation_energy_hse06_eV": 8.97, "electron_affinity_hse06_eV": 2.93, "gap_at_face_eV": 4.14, "filled_surface_states_above_valence_top_eV": 0.72, "tensile_surface_stress_averaged_over_directions_N_per_m": 2.0, "outer_atoms_move_out_from_slab_middle_A": {"O": 0.02}}, "structure": {"cell": {"a": 5.641, "b": 7.262, "c": 8.03, "alpha": 73.91, "beta": 89.86, "gamma": 78.86}, "sites": [["Al", "2i", 0.0446, 0.3177, 0.2971], ["Al", "2i", 0.1409, 0.9025, 0.3898], ["Al", "2i", 0.3392, 0.1078, 0.0885], ["Al", "2i", 0.4484, 0.7083, 0.6974], ["Ge", "2i", 0.2059, 0.7015, 0.066], ["Ge", "2i", 0.309, 0.2944, 0.6679], ["O", "2i", 0.048, 0.2918, 0.0597], ["O", "2i", 0.0583, 0.2833, 0.5475], ["O", "2i", 0.1367, 0.8826, 0.631], ["O", "2i", 0.1639, 0.8989, 0.159], ["O", "2i", 0.2519, 0.5117, 0.7326], ["O", "2i", 0.258, 0.4882, 0.2438], ["O", "2i", 0.3215, 0.1185, 0.3183], ["O", "2i", 0.3732, 0.1029, 0.8625], ["O", "2i", 0.4425, 0.7256, 0.4607], ["O", "2i", 0.4465, 0.7171, 0.9284]], "relaxed_in": "r²SCAN", "starting_structure": "a guess, made by putting other elements into another crystal's structure, and relaxing or resizing it with learned potentials", "slab": {"atoms": 96, "thickness_A": 23.1, "surface_cell": {"a": 5.64, "b": 7.26, "gamma": 78.9}}}, "ground_state": {"method": "r²SCAN", "program": "dft", "energy_above_hull_meV_per_atom": 0, "magnetic_order": "none"}, "run_times": {"this_property": ["The learned potential PET-OMat, first guess at the structure, which DFT may not use (32 atoms): 9 s on 4 vCPUs (AMD EPYC).", "The learned potential PET-OMat, screening and relaxations of candidate slabs, 3 runs (at most 128 atoms): from 2.5 min (1 face) to 14 min (14 faces) on 16 vCPUs (Intel Xeon), summing to 22 min.", "r²SCAN relaxation in a fixed cell, 6 runs (cell with vacuum): from 10 s (64 atoms, 6 k-points, 5 steps) to 42 s (96 atoms, 6 k-points, 6 steps) on 16 vCPUs, summing to 2.9 min.", "r²SCAN single point, 12 runs: from 5 s (64 atoms, 4 k-points, cell with vacuum) to 43 s (96 atoms, 12 k-points, cell with vacuum) on 16 vCPUs, summing to 3.3 min.", "r²SCAN single point with band energies, 3 runs (96 atoms, cell with vacuum): from 50 s (9 k-points, bands at 20 k-points) to 76 s (12 k-points, bands at 29 k-points) on 16 vCPUs (Intel Xeon), summing to 3.1 min.", "r²SCAN single point with band energies, 2 runs (32 atoms, bands at 1 k-point): 13 s (18 k-points) and 17 s (24 k-points) on 4 vCPUs (Intel Xeon).", "HSE06 single point with band energies (32 atoms, 18 k-points, bands at 1 k-point): 19 s on 16 vCPUs (AMD EPYC).", "HSE06 single point, 3 runs (64 atoms, cell with vacuum): from 29 s (4 k-points) to 58 s (6 k-points) on 16 vCPUs, summing to 2.1 min.", "Together these used 8.9 vCPU-hours.", "These runs were for 3 cuts of its faces together."]}}